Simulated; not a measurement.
{"formula": "LiSiF5", "space_group": "C2/c", "property": "refractive index and optical absorption", "method": {"name": "r²SCAN by independent particles, moved to HSE06's gap, without excitons, local fields, phonons or spin–orbit coupling", "program": "dft", "known_error": "In our tests on 54 crystals with direct gaps over 1.2 eV, it missed the refractive index measured below the gap by 3% on average, while Abbe numbers were about a quarter too high, and absorption near the edge was often only half the measured."}, "notes": ["The onsets rest on HSE06's gap, which is too narrow in such halides, and leave out excitons, which lower a real edge and so take back part of that error. In our tests on five, that gap lay from 1.5 eV under the measured edge of absorption to 0.3 above it.", "The remaining notes are on the crystal's structure and ground state.", "The gap of a halide in r²SCAN is typically 25 to 35% too narrow, by our tests."], "structure": {"cell": {"a": 6.568, "b": 8.472, "c": 6.81, "beta": 112.83}, "sites": [["Li", "4e", 0, 0.326, 0.25], ["Si", "4a", 0, 0, 0], ["F", "4e", 0, 0.9361, 0.25], ["F", "8f", 0.0887, 0.1769, 0.098], ["F", "8f", 0.2404, 0.4397, 0.427]], "relaxed_in": "r²SCAN", "starting_structure": "a calculated one from the Alexandria database"}, "values": {"refractive_index_at_long_wavelengths": 1.32, "electronic_permittivity": 1.73, "refractive_index_at_589_nm": 1.32, "birefringence_at_long_wavelengths": 0.004, "birefringence_at_589_nm": 0.004, "abbe_number": 150, "onset_of_direct_absorption_at_1_per_μm_eV": 10.7, "onset_above_band_gap_eV": 0.7, "onset_of_direct_absorption_at_10_per_μm_eV": 11.25, "direct_absorption_at_589_nm_per_μm": 0, "efficiency_of_an_ideal_solar_cell_0.5_μm_thick_by_direct_absorption_percent": 0.0}, "ground_state": {"method": "r²SCAN", "program": "dft", "energy_above_hull_meV_per_atom": 39, "magnetic_order": "none"}, "notes_on_the_results": {"notes": ["Every transition is moved up by 1.40 eV, which makes the least direct gap 10.00 eV, as in HSE06. That is also its band gap.", "The transition across r²SCAN's least direct gap, at Γ, is forbidden or nearly so: its Kane energy 2|p|²/m is under 0.01 eV. The first transition at that point whose mean Kane energy is 1 eV or more lies 0.64 eV higher.", "Direct absorption that is under 1 per μm, but can still matter in a thick piece, begins at the least direct gap of 10.00 eV.", "Some polarisation reaches 1 per μm at 10.65 eV, and at 10.86 eV all of them do, a spread of 0.21 eV. The first polarisation lies at 33° from c and the last at 46° from a, 80° apart."]}, "run_times": {"this_property": ["HSE06 single point with band energies (14 atoms, 45 k-points, bands at 5 k-points): 13 s on 16 vCPUs (Intel Xeon).", "r²SCAN single point with independent-particle optics (14 atoms, 100 k-points, 50-point k-mesh for the optics, 93 bands, k·p interpolation between the k-points): 58 s on 4 vCPUs (Intel Xeon).", "r²SCAN single point with independent-particle optics (14 atoms, 100 k-points, 1 k-point for the optics, 35 empty bands): 13 s on 4 vCPUs (Intel Xeon).", "Together these used 8.2 vCPU-minutes."]}}